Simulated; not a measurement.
{"formula": "K3BiHg2O6", "space_group": "C2/m", "property": "spin–orbit splittings at the band edges", "method": {"name": "r²SCAN with spin–orbit coupling", "program": "dft", "known_error": "In our tests on 11 semiconductors with no atom heavier than tellurium, r²SCAN's split-off energies were typically 5% under the measured ones (in Carrier and Wei, arXiv:cond-mat/0403409), while its gaps are usually too narrow, and its spin splittings have had only one test against measurement (Sakano et al., arXiv:1205.3005)."}, "notes": ["The bands, and so the gap, were made self-consistent with spin–orbit coupling, with no atom moved.", "The crystal has an inversion, which with time reversal keeps every level twofold, so no band's spins are split.", "Coordinates of k are in the reciprocal axes of the conventional cell.", "The remaining notes are on the crystal's structure and ground state.", "The gap in r²SCAN is typically 20 to 30% too narrow, by our tests."], "values": {"r²SCAN_gap_without_the_coupling_eV": 1.46, "r²SCAN_gap_with_the_coupling_eV": 1.47, "valence_top_at": "near k = (0, 0.5, 0.5)", "conduction_bottom_at": "Γ", "valence_spin_splitting_meV": 0, "valence_spin_splitting_coefficient_α_eV_Å": 0, "conduction_spin_splitting_meV": 0, "conduction_spin_splitting_coefficient_α_eV_Å": 0}, "structure": {"cell": {"a": 5.876, "b": 11.278, "c": 6.139, "beta": 102.24}, "sites": [["K", "2a", 0, 0, 0], ["K", "4g", 0, 0.3203, 0], ["Bi", "2d", 0, 0.5, 0.5], ["Hg", "4h", 0, 0.1522, 0.5], ["O", "4i", 0.3194, 0, 0.7474], ["O", "8j", 0.2377, 0.3606, 0.677]], "relaxed_in": "r²SCAN", "starting_structure": "a guess, made by putting other elements into another crystal's structure, and relaxing or resizing it with learned potentials"}, "ground_state": {"method": "r²SCAN", "program": "dft", "energy_above_hull_meV_per_atom": 0, "magnetic_order": "none"}, "notes_on_the_results": {"notes": ["Without the coupling, neither edge is a threefold level that lies clear of the other bands, so no split-off energy is given."]}, "run_times": {"this_property": ["r²SCAN+SOC single point with band energies (12 atoms, 45 k-points, with a search for the band edges over many further k-points): 18 s on 16 vCPUs (Intel Xeon)."]}}